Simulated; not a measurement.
{"formula": "BaCaCr2O8", "space_group": "P-3m1", "property": "Bader charges", "method": {"name": "r²SCAN, with Bader's analysis of the density", "program": "our DFT code", "known_error": "In our tests on over 100 crystals, our DFT code's and VASP's mean charges of an element differed by 0.01 e in the median, and by about 0.3 e at most, in perchlorates, where our DFT code's match a calculation with all the electrons."}, "notes": ["Sites are numbered by element in the order of the structure's list, and are given only where an element's atoms differ by 0.05 e or more.", "A Bader charge is not an oxidation state: in a salt it's usually smaller, and in an alloy it also counts how the atoms share the space.", "Our own script averages the atoms' charges, and gives any maximum of the density on a bond between two like atoms of a non-metal or metalloid to those atoms.", "The remaining notes are on the crystal's structure and ground state.", "In a chromate or an alkali metal's vanadate, the gap in r²SCAN can be too wide, as four were by 15 to 23% in our tests."], "structure": {"cell": {"a": 5.599, "c": 7.658}, "sites": [["Ba", "1a", 0, 0, 0], ["Ca", "1b", 0, 0, 0.5], ["Cr", "2d", "1/3", "2/3", 0.2224], ["O", "2d", "1/3", "2/3", 0.0106], ["O", "6i", 0.1728, 0.8272, 0.291]], "relaxed_in": "r²SCAN", "starting_structure": "a calculated one from the Alexandria database"}, "values": {"mean_charges_e": {"Ba": 1.7, "Ca": 1.67, "Cr": 2.2, "O": -0.97}, "charges_of_unlike_sites_e": {"O1": -0.9, "O2": -1.0}, "mean_basin_volumes_Å3": {"Ba": 24.3, "Ca": 12.4, "Cr": 7.2, "O": 17.9}}, "ground_state": {"method": "r²SCAN", "program": "our DFT code", "energy_above_hull_meV_per_atom": 41, "magnetic_order": "none"}, "notes_on_the_results": {"notes": ["The basins leave out 6% of the cell, where the density is under 0.001 electrons per bohr³."]}, "run_times": {"this_property": ["Our DFT code, r²SCAN single point with Bader charges (12 atoms, 240 k-points): 12 s on 4 vCPUs (AMD EPYC)."]}}